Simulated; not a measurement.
{"formula": "SrZrO3", "space_group": "Pnma", "property": "an insulator's gap by self-consistent GW, with excitons in the screening", "method": {"name": "QSGW with the vertex, starting from the crystal as relaxed in r²SCAN", "program": "VASP 6.6.1; our DFT code", "as_run": ["QSGW with the vertex, by VASP on top of our DFT code's G₀W₀, on the structure that r²SCAN relaxed in our DFT code, without spin–orbit coupling or phonons. Starting from HSE06, the levels and orbitals are iterated in both G and the screening, first plainly and then with the attraction between electrons and holes in the screening."], "by_quantity": ["band gap, least direct gap: QSGW with the vertex"], "in_general": "Quasiparticle self-consistent GW, with a vertex that adds the attraction between electrons and holes to its screening, and so removes most of plain QSGW's excess. A like method missed measured gaps by 0.3 eV on average over 101 crystals (Großmann and colleagues, 2025). Spin–orbit coupling and phonons, which both narrow gaps, are left out. Our DFT code calculates the first step and VASP the further cycles. Our own scripts extrapolate the first step in plane waves and k-points, add the cycles' change, corrected for their coarse mesh, and interpolate onto denser bands.", "caveats": ["The vertex's step is from 4 k-points, with 72 filled bands and 34 empty ones. The numerical error is about ±0.39 eV, its largest part from the vertex's bands and cycles."]}, "notes": ["QSGW with the vertex, by VASP on top of our DFT code's G₀W₀, on the structure that r²SCAN relaxed in our DFT code, without spin–orbit coupling or phonons. Starting from HSE06, the levels and orbitals are iterated in both G and the screening, first plainly and then with the attraction between electrons and holes in the screening.", "The attraction between electrons and holes makes the electrons screen more strongly, and that is what narrows the gap."], "structure": {"cell": {"a": 5.839, "b": 8.209, "c": 5.794}, "sites": [["Sr", "4c", 0.0303, 0.25, 0.4933], ["Zr", "4a", 0, 0, 0], ["O", "4c", 0.4814, 0.25, 0.5744], ["O", "8d", 0.2147, 0.5393, 0.7145]], "relaxed_in": "r²SCAN", "starting_structure": "a measured one from the Crystallography Open Database"}, "values": {"band_gap_by_QSGW_with_the_vertex_in_eV": 6.82, "least_direct_gap_by_QSGW_with_the_vertex_in_eV": 6.87}, "notes_on_the_results": {"notes": ["Band gap by QSGW with the vertex: 6.82 eV, indirect, from the zone-boundary point k = (0.5, 0, 0.5) to Γ. The least direct gap is 6.87 eV, at Γ. Other k-points, in another valley or along a flat band, lie so near an edge in energy that whether the gap is direct is too close to tell. Taken at face value, the valence band is 0.03 eV lower at a point near k = (0, 0.08, 0.12) than at the zone-boundary point k = (0.5, 0, 0.5). Here k is in the reciprocal axes of the conventional cell.", "Between the two edge states HSE06 gives a gap of 5.31 eV, one step of GW from it gives 6.31, QSGW gives 7.14 and QSGW with the vertex gives 6.82."], "on_the_method": {"uncertainty_of_the_calculation": {"band gap": "0.39 eV"}}}, "run_times": {"this_calculation": ["Our DFT code, G₀W₀@HSE06 quasiparticle energies with their ground state (20 atoms, 8 k-points, 711 bands, 100 eV screening cutoff): 66 s on 4 vCPUs (AMD EPYC).", "Our DFT code, G₀W₀@HSE06 quasiparticle energies with their ground state (20 atoms, 3×3×3 k-mesh, 711 bands, 100 eV screening cutoff): 48 s on 16 vCPUs (AMD EPYC).", "Our DFT code, G₀W₀@r²SCAN quasiparticle energies with their ground state, 3 runs (20 atoms, 2 k-points): from 10 s (711 bands, 100 eV screening cutoff) to 35 s (1,417 bands, 165 eV screening cutoff) on 4 vCPUs (AMD EPYC), summing to 64 s.", "Our DFT code, G₀W₀@r²SCAN quasiparticle energies with their ground state (20 atoms, 2 k-points, 2,724 bands, 260 eV screening cutoff): 66 s on 16 vCPUs (AMD EPYC).", "Our DFT code, r²SCAN single point with band energies (20 atoms, 36 k-points, bands at 8 k-points): 7 s on 4 vCPUs (AMD EPYC 9R45)."]}}